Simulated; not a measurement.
{"formula": "Ba3CaSb2O9", "space_group": "C2/c", "property": "Seebeck coefficient against doping and temperature", "of": {"carriers": "electrons"}, "method": {"name": "Boltzmann equation at a constant relaxation time, on r²SCAN's bands with spin–orbit coupling", "program": "The DFT code and BoltzTraP2 26.3.1", "known_error": "In our only tests with gaps over 1 eV in r²SCAN, on three oxides and TiCoSb, whose gaps reach 2.2 eV, it fell short of all 14 measured coefficients, typically by a third. Our checks add no k-points between the lines that a note describes, so a value can occasionally be off by several times what they show, above all where many bands cross near an edge, as in a supercell."}, "notes": ["Each mass is that of one parabolic band with as many electrons and the same conductivity or Seebeck coefficient.", "The values without an axis are for grains of all orientations side by side. In so low a symmetry the axes are the conductivity's principal ones, which are found anew at each doping and temperature.", "While one sign of carrier conducts, the coefficient depends on how the relaxation time changes with energy, and not on its length. The second set of values has scattering in proportion to the density of states, which in doped crystals missed measurements by more, nearly always falling short, and sometimes had the wrong sign.", "The highest power factor is sought among the dopings of 10¹⁷ to 10²¹ per cm³ that give the coefficient the carriers' own sign, and leave the Fermi level within 0.5 eV of the gap.", "Doping only moves the Fermi level in the static crystal's bands, which is crude at 10²¹ per cm³. Phonon drag and polarons are left out, and whether the crystal can be so doped or so heated isn't calculated.", "The remaining notes are on the crystal's structure and ground state.", "The gap in r²SCAN is typically 20 to 30% too narrow, by our tests."], "caution": "Some of these results are doubtful; see the notes after them.", "values": {"net_doping_per_cm3": [1e+18, 1e+19, 1e+20, 1e+21], "seebeck_coefficient_microvolt_per_K": {"300 K": [-393, -204, -64, null], "600 K": [-485, -290, -118, null], "900 K": [-538, -342, -159, null]}, "seebeck_coefficient_with_scattering_by_density_of_states_microvolt_per_K": {"300 K": [-346, -161, -37, null], "600 K": [-433, -239, -75, null], "900 K": [-483, -287, -107, null]}, "seebeck_coefficient_by_axis_microvolt_per_K": {"best conducting": {"300 K": [-394, -204, -65, null], "600 K": [-485, -290, -118, null], "900 K": [-538, -341, -158, null]}, "second": {"300 K": [-393, -204, -64, null], "600 K": [-485, -290, -119, null], "900 K": [-539, -342, -160, null]}, "third": {"300 K": [-393, -203, -64, null], "600 K": [-484, -289, -118, null], "900 K": [-538, -341, -158, null]}}, "conductivity_over_relaxation_time_1e18_per_ohm_m_s": {"300 K": [0.059, 0.59, 5.4, null], "600 K": [0.056, 0.56, 5.2, null], "900 K": [0.052, 0.52, 4.8, null]}, "conductivity_over_relaxation_time_by_axis_1e18_per_ohm_m_s": {"best conducting": {"300 K": [0.067, 0.67, 6.1, null], "600 K": [0.064, 0.63, 5.9, null], "900 K": [0.059, 0.59, 5.5, null]}, "second": {"300 K": [0.057, 0.56, 5.1, null], "600 K": [0.053, 0.53, 4.9, null], "900 K": [0.05, 0.5, 4.6, null]}, "third": {"300 K": [0.054, 0.54, 4.9, null], "600 K": [0.051, 0.51, 4.7, null], "900 K": [0.047, 0.47, 4.4, null]}}, "fermi_level_above_the_conduction_band_bottom_eV": {"300 K": [-0.05, 0.02, 0.16, null], "600 K": [-0.16, -0.04, 0.14, null], "900 K": [-0.29, -0.11, 0.11, null]}, "conductivity_mass_in_electron_masses": {"300 K": [0.47, 0.48, 0.52, null], "600 K": [0.5, 0.51, 0.55, null], "900 K": [0.54, 0.54, 0.58, null]}, "seebeck_mass_in_electron_masses": {"300 K": [0.46, 0.46, 0.47, null], "600 K": [0.47, 0.47, 0.48, null], "900 K": [0.47, 0.47, 0.48, null]}, "highest_power_factor_over_relaxation_time_1e10_W_per_m_K2_s": {"300 K": 2.7, "600 K": 7.3, "900 K": 12}, "doping_at_that_power_factor_per_cm3": {"300 K": 3e+19, "600 K": 7e+19, "900 K": 1e+20}, "seebeck_coefficient_at_that_power_factor_microvolt_per_K": {"300 K": -130, "600 K": -140, "900 K": -151}, "gap_of_these_bands_eV": 4.25}, "structure": {"cell": {"a": 6.023, "b": 10.402, "c": 14.898, "beta": 92.04}, "sites": [["Ba", "4e", 0, 0.0066, 0.25], ["Ba", "8f", 0.0094, 0.3331, 0.5917], ["Ca", "4a", 0, 0, 0], ["Sb", "8f", 0.0201, 0.3339, 0.1544], ["O", "4e", 0, 0.4803, 0.25], ["O", "8f", 0.0448, 0.1729, 0.0914], ["O", "8f", 0.1939, 0.4111, 0.4285], ["O", "8f", 0.2165, 0.2624, 0.2632], ["O", "8f", 0.2217, 0.0888, 0.8964]], "relaxed_in": "r²SCAN", "starting_structure": "a measured one from the Crystallography Open Database"}, "ground_state": {"method": "r²SCAN", "program": "dft", "energy_above_hull_meV_per_atom": 0, "magnetic_order": "none"}, "notes_on_the_results": {"notes": ["The bands have a gap of 4.25 eV, against a gap of 4.25 eV without spin–orbit coupling.", "The sums count the calculated bands' states within 1.2 eV of the band edges, with BoltzTraP2's limit on the Fermi function's argument (fd._FD_XMAX) set to 60. For the second set, our script finds the mean squared velocity at each energy in bins of 0.005 meV, on up to eight randomly shifted k-meshes.", "BoltzTraP2 interpolated the bands from 561 k-points that symmetry leaves distinct, and misses further points near the edges by about 1 meV. The crystal's lattice planes lie up to 14.9 Å apart, so each k-point near a band edge was put on a line of 16 across the zone, at right angles to those planes. As a check, the sums were repeated with lines of half as many, and with a Fourier series that is smoother from one line to the next, each time with other random shifts. That changes the given tables of Seebeck coefficients and conductivities by 2% or less, with a coefficient's size taken as at least 86 μV/K and at most 500.", "A null Seebeck coefficient at one doping is where the Fermi level would lie over 0.5 eV beyond the gap, which wasn't calculated."]}, "run_times": {"this_property": ["r²SCAN+SOC single point with band energies, 3 runs (30 atoms, 24 k-points): from 45 s (bands at 32 k-points) to 76 s (bands at 64 k-points) on 16 vCPUs (AMD EPYC), summing to 3.0 min.", "r²SCAN+SOC single point with band energies, 3 runs (30 atoms, 24 k-points, bands at 148 k-points): 3.4 to 7.4 min each on 16 vCPUs (Intel Xeon), summing to 17 min.", "BoltzTraP2, band interpolation and Boltzmann transport, 3 runs (30 atoms, 30 bands): from 37 s (285 irreducible k-points) to 66 s (561 irreducible k-points) on 4 vCPUs (AMD EPYC), summing to 2.4 min.", "Together these used 5.6 vCPU-hours."]}}